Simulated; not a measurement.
{"material": "amorphous Zr₀.₆Ta₀.₄O₂.₂ on GaN", "family": "amorphous insulators on GaN and silicon carbide", "design": {"channel": "GaN", "host": "Zr", "guest": "Ta", "share": 0.4, "nitrogen": 0}, "what": "one periodic stack of amorphous Zr₀.₆Ta₀.₄O₂.₂ and GaN(0001), with two interfaces", "formula": "Ga120Ta12Zr18H18N120O75", "method": "Quenched from the melt with the learned potential PET-MAD, and partly relaxed in r²SCAN with the channel's inner planes held. The barriers use this stack's line-up, HSE06 edges for the channel, and dielectric-dependent PBE0 edges for the vibrating glass. The channel is two mirrored halves, whose backs are capped with hydrogen and face each other across a gap.", "check_against_measurements": {"summary": "Barriers for holes were compared with 18 photoemission values from three groups, mostly of simple oxides on GaN. A change of insulator within one group's values was 0.63 eV off, against 1.03 eV for predicting no change, but among the metal oxides alone it was hardly better than predicting no change. Barriers for electrons failed the same check (1.6 eV off, no better than no change), and oxynitrides, the interface's own dipole and the other properties are unchecked.", "properties": {"barrier for holes": {"bar": "missed, with an error in a change of 0.63 eV, where 0.5 was allowed and predicting no change gives 1.03", "least_change_taken_as_resolved": "0.65 eV"}}, "failed": {"barrier for electrons": "an error in a change of 1.63 eV, against a bar of 0.50 and 1.60 for predicting no change"}}, "known_limit": "Against 12 measured cases on GaN and SiC, ten of this method's conduction edges were within about 0.8 eV, as often high as low. MgO's was about 3 eV too low, and that of an oxide of Al and Ti 1.5 eV too high. So a change in the barrier for electrons between insulators was no better than predicting none.", "caveats": ["By our own rule, a cell is partly crystallised if its cations' strongest Bragg peak is over half a perfect crystal's. Glassy ones have 0.15 to 0.4 of it, and some lie between.", "The hybrid's gaps of these glasses can miss those of real films by about 2 eV either way. Silica's is 9.9 eV against a measured 8.9 (Afanas'ev and Stesmans, 2000), and MgO's barriers on GaN are 2.3 eV for holes and 0.1 for electrons, against a measured 1.2 and 2.8 (Supardan and colleagues, 2019)."], "against_photoemission": "This very pair wasn't compared. In the check's ZrO₂ on GaN, the insulator's conduction edge over the channel's valence edge is 0.32 eV below one group's measured value, and the barrier for holes is 0.75 eV above one group's measured value. This design may miss by another amount.", "quench_ps": 14.1, "partly_crystallised": false, "strongest_bragg_peak_of_the_cations": 0.322, "barriers_ev": {"electrons": 1.337, "holes": 0.996}, "r2scan_gap_at_one_k_point_ev": 2.371, "largest_force_left_ev_angstrom": 0.08, "structure_from_learned_potential": {"lattice_angstrom": [[9.567, 5.524, 0.0], [-9.567, 5.524, 0.0], [0.0, 0.0, 44.323]], "sites_fractional": [["Ga", 0.0069, 0.5028, 0.6338], ["Ga", 0.1692, 0.8375, 0.6312], ["Ga", 0.0001, 0.0011, 0.6337], ["Ga", 0.1717, 0.335, 0.6333], ["Ga", 0.3395, 0.67, 0.6338], ["Ga", 0.3329, 0.1694, 0.6336], ["Ga", 0.5056, 0.5032, 0.6332], ["Ga", 0.6707, 0.8337, 0.6316], ["Ga", 0.5014, 0.9993, 0.6311], ["Ga", 0.672, 0.3363, 0.6323], ["Ga", 0.8393, 0.6692, 0.6325], ["Ga", 0.8327, 0.1636, 0.634], ["N", 0.1722, 0.6693, 0.6189], ["N", 0.3342, 0.0042, 0.6181], ["N", 0.1677, 0.167, 0.6188], ["N", 0.3385, 0.5023, 0.6188], ["N", 0.504, 0.8346, 0.6178], ["N", 0.5028, 0.3351, 0.6192], ["N", 0.6715, 0.666, 0.6182], ["N", 0.8349, 0.0006, 0.6175], ["N", 0.6696, 0.1695, 0.6183], ["N", 0.8393, 0.501, 0.6188], ["N", 0.0011, 0.8354, 0.618], ["N", 0.0026, 0.3339, 0.6204], ["Ga", 0.1677, 0.6667, 0.5747], ["Ga", 0.3333, 0.001, 0.5742], ["Ga", 0.1667, 0.1663, 0.5748], ["Ga", 0.3342, 0.5004, 0.5748], ["Ga", 0.5003, 0.833, 0.5742], ["Ga", 0.5002, 0.3335, 0.5747], ["Ga", 0.6673, 0.6665, 0.5743], ["Ga", 0.8337, 0.0002, 0.5743], ["Ga", 0.6676, 0.1672, 0.5744], ["Ga", 0.8344, 0.5002, 0.5745], ["Ga", 0.9998, 0.8341, 0.5743], ["Ga", 0.0002, 0.3329, 0.5753], ["N", 0.0, 0.5, 0.56], ["N", 0.1667, 0.8333, 0.56], ["N", 0.0, 0.0, 0.56], ["N", 0.1667, 0.3333, 0.56], ["N", 0.3333, 0.6667, 0.56], ["N", 0.3333, 0.1667, 0.56], ["N", 0.5, 0.5, 0.56], ["N", 0.6667, 0.8333, 0.56], ["N", 0.5, 0.0, 0.56], ["N", 0.6667, 0.3333, 0.56], ["N", 0.8333, 0.6667, 0.56], ["N", 0.8333, 0.1667, 0.56], ["Ga", 0.0, 0.5, 0.5158], ["Ga", 0.1667, 0.8333, 0.5158], ["Ga", 0.0, 0.0, 0.5158], ["Ga", 0.1667, 0.3333, 0.5158], ["Ga", 0.3333, 0.6667, 0.5158], ["Ga", 0.3333, 0.1667, 0.5158], ["Ga", 0.5, 0.5, 0.5158], ["Ga", 0.6667, 0.8333, 0.5158], ["Ga", 0.5, 0.0, 0.5158], ["Ga", 0.6667, 0.3333, 0.5158], ["Ga", 0.8333, 0.6667, 0.5158], ["Ga", 0.8333, 0.1667, 0.5158], ["N", 0.1667, 0.6667, 0.5014], ["N", 0.3333, 1.0, 0.5014], ["N", 0.1667, 0.1667, 0.5014], ["N", 0.3333, 0.5, 0.5014], ["N", 0.5, 0.8333, 0.5014], ["N", 0.5, 0.3333, 0.5014], ["N", 0.6667, 0.6667, 0.5014], ["N", 0.8333, 1.0, 0.5014], ["N", 0.6667, 0.1667, 0.5014], ["N", 0.8333, 0.5, 0.5014], ["N", 0.0, 0.8333, 0.5014], ["N", 1.0, 0.3333, 0.5014], ["Ga", 0.1667, 0.6667, 0.4572], ["Ga", 0.3333, 1.0, 0.4572], ["Ga", 0.1667, 0.1667, 0.4572], ["Ga", 0.3333, 0.5, 0.4572], ["Ga", 0.5, 0.8333, 0.4572], ["Ga", 0.5, 0.3333, 0.4572], ["Ga", 0.6667, 0.6667, 0.4572], ["Ga", 0.8333, 1.0, 0.4572], ["Ga", 0.6667, 0.1667, 0.4572], ["Ga", 0.8333, 0.5, 0.4572], ["Ga", 0.0, 0.8333, 0.4572], ["Ga", 1.0, 0.3333, 0.4572], ["N", 0.0, 0.5, 0.4428], ["N", 0.1667, 0.8333, 0.4428], ["N", 0.0, 0.0, 0.4428], ["N", 0.1667, 0.3333, 0.4428], ["N", 0.3333, 0.6667, 0.4428], ["N", 0.3333, 0.1667, 0.4428], ["N", 0.5, 0.5, 0.4428], ["N", 0.6667, 0.8333, 0.4428], ["N", 0.5, 0.0, 0.4428], ["N", 0.6667, 0.3333, 0.4428], ["N", 0.8333, 0.6667, 0.4428], ["N", 0.8333, 0.1667, 0.4428], ["Ga", 0.0, 0.5, 0.3986], ["Ga", 0.1667, 0.8333, 0.3986], ["Ga", 0.0, 0.0, 0.3986], ["Ga", 0.1667, 0.3333, 0.3986], ["Ga", 0.3333, 0.6667, 0.3986], ["Ga", 0.3333, 0.1667, 0.3986], ["Ga", 0.5, 0.5, 0.3986], ["Ga", 0.6667, 0.8333, 0.3986], ["Ga", 0.5, 0.0, 0.3986], ["Ga", 0.6667, 0.3333, 0.3986], ["Ga", 0.8333, 0.6667, 0.3986], ["Ga", 0.8333, 0.1667, 0.3986], ["N", 0.1667, 0.6667, 0.3842], ["N", 0.3333, 1.0, 0.3842], ["N", 0.1667, 0.1667, 0.3842], ["N", 0.3333, 0.5, 0.3842], ["N", 0.5, 0.8333, 0.3842], ["N", 0.5, 0.3333, 0.3842], ["N", 0.6667, 0.6667, 0.3842], ["N", 0.8333, 1.0, 0.3842], ["N", 0.6667, 0.1667, 0.3842], ["N", 0.8333, 0.5, 0.3842], ["N", 0.0, 0.8333, 0.3842], ["N", 1.0, 0.3333, 0.3842], ["H", 0.3333, 1.0, 0.3612], ["H", 0.1667, 0.1667, 0.3612], ["H", 0.3333, 0.5, 0.3612], ["H", 0.5, 0.8333, 0.3612], ["H", 0.6667, 0.6667, 0.3612], ["H", 0.6667, 0.1667, 0.3612], ["H", 0.8333, 0.5, 0.3612], ["H", 0.0, 0.8333, 0.3612], ["H", 1.0, 0.3333, 0.3612], ["Ga", 0.0014, 0.5052, 0.0013], ["Ga", 0.1653, 0.8344, 0.0004], ["Ga", 0.004, 0.0056, 0.0043], ["Ga", 0.1713, 0.3359, 0.9989], ["Ga", 0.3334, 0.6683, 0.0006], ["Ga", 0.3373, 0.1707, 0.0012], ["Ga", 0.4979, 0.5022, 0.9992], ["Ga", 0.6693, 0.8396, 0.0015], ["Ga", 0.498, 0.0032, 0.9985], ["Ga", 0.6698, 0.3409, 0.9986], ["Ga", 0.8328, 0.6713, 0.0011], ["Ga", 0.8362, 0.1765, 0.999], ["N", 0.1683, 0.6696, 0.0154], ["N", 0.3325, 0.0003, 0.0143], ["N", 0.172, 0.1719, 0.0155], ["N", 0.3342, 0.5033, 0.0145], ["N", 0.5002, 0.8372, 0.0137], ["N", 0.5044, 0.3395, 0.0145], ["N", 0.6642, 0.6699, 0.0147], ["N", 0.8353, 0.0092, 0.0151], ["N", 0.666, 0.1715, 0.0133], ["N", 0.8346, 0.5051, 0.0148], ["N", 0.0003, 0.8342, 0.0156], ["N", 0.0043, 0.3377, 0.0136], ["Ga", 0.167, 0.6671, 0.0588], ["Ga", 0.3335, 0.9998, 0.0584], ["Ga", 0.1684, 0.1683, 0.0591], ["Ga", 0.3335, 0.5002, 0.0583], ["Ga", 0.4997, 0.8339, 0.0582], ["Ga", 0.5015, 0.3347, 0.0583], ["Ga", 0.6657, 0.6665, 0.0586], ["Ga", 0.8332, 0.0016, 0.059], ["Ga", 0.6665, 0.1674, 0.0578], ["Ga", 0.8331, 0.5003, 0.0587], ["Ga", 0.0002, 0.8325, 0.0592], ["Ga", 0.0008, 0.3334, 0.0581], ["N", 0.0, 0.5, 0.073], ["N", 0.1667, 0.8333, 0.073], ["N", 0.0, 0.0, 0.073], ["N", 0.1667, 0.3333, 0.073], ["N", 0.3333, 0.6667, 0.073], ["N", 0.3333, 0.1667, 0.073], ["N", 0.5, 0.5, 0.073], ["N", 0.6667, 0.8333, 0.073], ["N", 0.5, 0.0, 0.073], ["N", 0.6667, 0.3333, 0.073], ["N", 0.8333, 0.6667, 0.073], ["N", 0.8333, 0.1667, 0.073], ["Ga", 0.0, 0.5, 0.1172], ["Ga", 0.1667, 0.8333, 0.1172], ["Ga", 0.0, 0.0, 0.1172], ["Ga", 0.1667, 0.3333, 0.1172], ["Ga", 0.3333, 0.6667, 0.1172], ["Ga", 0.3333, 0.1667, 0.1172], ["Ga", 0.5, 0.5, 0.1172], ["Ga", 0.6667, 0.8333, 0.1172], ["Ga", 0.5, 0.0, 0.1172], ["Ga", 0.6667, 0.3333, 0.1172], ["Ga", 0.8333, 0.6667, 0.1172], ["Ga", 0.8333, 0.1667, 0.1172], ["N", 0.1667, 0.6667, 0.1316], ["N", 0.3333, 1.0, 0.1316], ["N", 0.1667, 0.1667, 0.1316], ["N", 0.3333, 0.5, 0.1316], ["N", 0.5, 0.8333, 0.1316], ["N", 0.5, 0.3333, 0.1316], ["N", 0.6667, 0.6667, 0.1316], ["N", 0.8333, 1.0, 0.1316], ["N", 0.6667, 0.1667, 0.1316], ["N", 0.8333, 0.5, 0.1316], ["N", 0.0, 0.8333, 0.1316], ["N", 1.0, 0.3333, 0.1316], ["Ga", 0.1667, 0.6667, 0.1758], ["Ga", 0.3333, 1.0, 0.1758], ["Ga", 0.1667, 0.1667, 0.1758], ["Ga", 0.3333, 0.5, 0.1758], ["Ga", 0.5, 0.8333, 0.1758], ["Ga", 0.5, 0.3333, 0.1758], ["Ga", 0.6667, 0.6667, 0.1758], ["Ga", 0.8333, 1.0, 0.1758], ["Ga", 0.6667, 0.1667, 0.1758], ["Ga", 0.8333, 0.5, 0.1758], ["Ga", 0.0, 0.8333, 0.1758], ["Ga", 1.0, 0.3333, 0.1758], ["N", 0.0, 0.5, 0.1902], ["N", 0.1667, 0.8333, 0.1902], ["N", 0.0, 0.0, 0.1902], ["N", 0.1667, 0.3333, 0.1902], ["N", 0.3333, 0.6667, 0.1902], ["N", 0.3333, 0.1667, 0.1902], ["N", 0.5, 0.5, 0.1902], ["N", 0.6667, 0.8333, 0.1902], ["N", 0.5, 0.0, 0.1902], ["N", 0.6667, 0.3333, 0.1902], ["N", 0.8333, 0.6667, 0.1902], ["N", 0.8333, 0.1667, 0.1902], ["Ga", 0.0, 0.5, 0.2344], ["Ga", 0.1667, 0.8333, 0.2344], ["Ga", 0.0, 0.0, 0.2344], ["Ga", 0.1667, 0.3333, 0.2344], ["Ga", 0.3333, 0.6667, 0.2344], ["Ga", 0.3333, 0.1667, 0.2344], ["Ga", 0.5, 0.5, 0.2344], ["Ga", 0.6667, 0.8333, 0.2344], ["Ga", 0.5, 0.0, 0.2344], ["Ga", 0.6667, 0.3333, 0.2344], ["Ga", 0.8333, 0.6667, 0.2344], ["Ga", 0.8333, 0.1667, 0.2344], ["N", 0.1667, 0.6667, 0.2488], ["N", 0.3333, 1.0, 0.2488], ["N", 0.1667, 0.1667, 0.2488], ["N", 0.3333, 0.5, 0.2488], ["N", 0.5, 0.8333, 0.2488], ["N", 0.5, 0.3333, 0.2488], ["N", 0.6667, 0.6667, 0.2488], ["N", 0.8333, 1.0, 0.2488], ["N", 0.6667, 0.1667, 0.2488], ["N", 0.8333, 0.5, 0.2488], ["N", 0.0, 0.8333, 0.2488], ["N", 1.0, 0.3333, 0.2488], ["H", 0.3333, 1.0, 0.2718], ["H", 0.1667, 0.1667, 0.2718], ["H", 0.3333, 0.5, 0.2718], ["H", 0.5, 0.8333, 0.2718], ["H", 0.6667, 0.6667, 0.2718], ["H", 0.6667, 0.1667, 0.2718], ["H", 0.8333, 0.5, 0.2718], ["H", 0.0, 0.8333, 0.2718], ["H", 1.0, 0.3333, 0.2718], ["O", 0.1747, 0.7524, 0.729], ["Zr", 0.6659, 0.1444, 0.8659], ["Zr", 0.6203, 0.5522, 0.8133], ["O", 0.8068, 0.6881, 0.9598], ["Zr", 0.0359, 0.6761, 0.8165], ["O", 0.6399, 0.1813, 0.7836], ["O", 0.965, 0.0367, 0.7985], ["O", 0.4112, 0.7423, 0.8517], ["O", 0.7665, 0.7464, 0.7902], ["Zr", 0.6802, 0.0269, 0.9343], ["O", 0.6309, 0.171, 0.9117], ["O", 0.0004, 0.9879, 0.9636], ["O", 0.3715, 0.6768, 0.6743], ["O", 0.0875, 0.7917, 0.8602], ["O", 0.7051, 0.3865, 0.9571], ["Zr", 0.5068, 0.6815, 0.7018], ["O", 0.412, 0.5477, 0.9001], ["Zr", 0.6901, 0.5177, 0.7023], ["O", 0.6062, 0.8706, 0.7242], ["O", 0.3497, 0.1933, 0.6767], ["O", 0.5717, 0.128, 0.7331], ["Ta", 0.6372, 0.0073, 0.7539], ["O", 0.132, 0.2847, 0.8954], ["Ta", 0.1765, 0.6722, 0.9371], ["O", 0.0302, 0.5328, 0.6761], ["O", 0.8362, 0.6251, 0.8353], ["O", 0.9928, 0.8696, 0.9095], ["O", 0.3112, 0.6591, 0.9585], ["O", 0.2088, 0.342, 0.6739], ["Ta", 0.8653, 0.7555, 0.7546], ["O", 0.9812, 0.0011, 0.6742], ["Zr", 0.0613, 0.0724, 0.887], ["O", 0.4809, 0.0039, 0.6716], ["O", 0.6143, 0.4186, 0.7803], ["O", 0.4742, 0.4063, 0.8393], ["O", 0.1605, 0.8087, 0.9588], ["Ta", 0.2903, 0.2887, 0.8228], ["O", 0.1456, 0.6052, 0.8459], ["O", 0.5363, 0.5178, 0.6763], ["O", 0.6847, 0.661, 0.7293], ["O", 0.7066, 0.7047, 0.9057], ["Zr", 0.6564, 0.5149, 0.9317], ["Ta", 0.0404, 0.6809, 0.697], ["O", 0.2667, 0.7841, 0.9023], ["Zr", 0.8248, 0.9882, 0.6972], ["O", 0.8665, 0.2779, 0.8891], ["Ta", 0.2573, 0.8438, 0.7668], ["Zr", 0.3014, 0.596, 0.8141], ["O", 0.807, 0.1285, 0.6742], ["O", 0.2424, 0.4306, 0.8423], ["O", 0.0051, 0.5195, 0.9595], ["O", 0.469, 0.5944, 0.8001], ["Zr", 0.3112, 0.3467, 0.9242], ["O", 0.375, 0.2075, 0.7975], ["Zr", 0.0712, 0.4054, 0.8697], ["Ta", 0.2848, 0.8335, 0.8595], ["O", 0.6554, 0.7158, 0.8486], ["Zr", 0.8738, 0.7245, 0.8747], ["O", 0.9297, 0.9231, 0.737], ["Ta", 0.5028, 0.2286, 0.7669], ["Ta", 0.8278, 0.3184, 0.8037], ["O", 0.4933, 0.4924, 0.9574], ["Zr", 0.8601, 0.3833, 0.9264], ["O", 0.1641, 0.208, 0.7305], ["O", 0.377, 0.4962, 0.7232], ["O", 0.6772, 0.8135, 0.6731], ["O", 0.4993, 0.3351, 0.9119], ["O", 0.695, 0.286, 0.8376], ["O", 0.5757, 0.8725, 0.9018], ["O", 0.0695, 0.5143, 0.9077], ["O", 0.8956, 0.5007, 0.7942], ["O", 0.7297, 0.0252, 0.8483], ["Zr", 0.7935, 0.9197, 0.8217], ["O", 0.1991, 0.3301, 0.9585], ["O", 0.8276, 0.0923, 0.7378], ["O", 0.9512, 0.323, 0.8336], ["O", 0.1754, 0.146, 0.8482], ["O", 0.8655, 0.0181, 0.9139], ["O", 0.2624, 0.8593, 0.8162], ["O", 0.9315, 0.2809, 0.7755], ["O", 0.8876, 0.6162, 0.7289], ["Zr", 0.0215, 0.1692, 0.7653], ["O", 0.0364, 0.7871, 0.7778], ["O", 0.435, 0.8682, 0.7646], ["O", 0.5071, 0.0077, 0.9564], ["O", 0.6652, 0.3401, 0.6757], ["O", 0.327, 0.0327, 0.7574], ["O", 0.1419, 0.8315, 0.6725], ["O", 0.4921, 0.3139, 0.7266], ["O", 0.8519, 0.6463, 0.6745], ["O", 0.9178, 0.9163, 0.8579], ["O", 0.6831, 0.9569, 0.7897], ["Ta", 0.5353, 0.7128, 0.8808], ["O", 0.1857, 0.6439, 0.7865], ["O", 0.6989, 0.8774, 0.9599], ["Zr", 0.5079, 0.1618, 0.6938], ["Zr", 0.4263, 0.131, 0.9237], ["O", 0.8261, 0.2039, 0.9569], ["O", 0.3739, 0.1779, 0.961], ["O", 0.1963, 0.3133, 0.7896], ["Ta", 0.3063, 0.3211, 0.7051], ["Ta", 0.8619, 0.87, 0.9381], ["O", 0.4308, 0.0157, 0.8693], ["O", 0.2441, 0.1296, 0.9091], ["O", 0.8221, 0.533, 0.9048]]}, "structure_after_r2scan": {"lattice_angstrom": [[9.567, 5.524, 0.0], [-9.567, 5.524, 0.0], [0.0, 0.0, 44.323]], "sites_fractional": [["Ga", 0.0056, 0.5002, 0.6333], ["Ga", 0.1683, 0.8352, 0.6314], ["Ga", 0.998, 0.9982, 0.6341], ["Ga", 0.1707, 0.3324, 0.6332], ["Ga", 0.3378, 0.667, 0.6337], ["Ga", 0.3307, 0.1665, 0.6332], ["Ga", 0.5043, 0.5009, 0.6329], ["Ga", 0.669, 0.8307, 0.6316], ["Ga", 0.4997, 0.9966, 0.6311], ["Ga", 0.6694, 0.3328, 0.6325], ["Ga", 0.8384, 0.6674, 0.6314], ["Ga", 0.8312, 0.1608, 0.634], ["N", 0.171, 0.6674, 0.6188], ["N", 0.3329, 0.0019, 0.618], ["N", 0.1655, 0.1639, 0.6186], ["N", 0.3373, 0.4998, 0.6186], ["N", 0.5025, 0.8321, 0.6179], ["N", 0.5014, 0.3325, 0.6191], ["N", 0.6705, 0.6639, 0.6178], ["N", 0.8333, 0.998, 0.6175], ["N", 0.668, 0.1672, 0.6185], ["N", 0.837, 0.4976, 0.6187], ["N", 0.0011, 0.834, 0.6179], ["N", 0.0014, 0.3313, 0.6202], ["Ga", 0.1677, 0.6668, 0.5746], ["Ga", 0.3331, 0.0007, 0.5742], ["Ga", 0.1662, 0.1658, 0.5748], ["Ga", 0.334, 0.5001, 0.5747], ["Ga", 0.5003, 0.8329, 0.5743], ["Ga", 0.5, 0.3332, 0.5748], ["Ga", 0.6671, 0.6663, 0.5741], ["Ga", 0.8336, 0.9999, 0.5744], ["Ga", 0.6674, 0.1669, 0.5746], ["Ga", 0.8339, 0.4995, 0.5745], ["Ga", 1.0, 0.8342, 0.5743], ["Ga", 0.0, 0.3326, 0.5753], ["N", 0.0, 0.5, 0.56], ["N", 0.1667, 0.8333, 0.56], ["N", 0.0, 0.0, 0.56], ["N", 0.1667, 0.3333, 0.56], ["N", 0.3333, 0.6667, 0.56], ["N", 0.3333, 0.1667, 0.56], ["N", 0.5, 0.5, 0.56], ["N", 0.6667, 0.8333, 0.56], ["N", 0.5, 0.0, 0.56], ["N", 0.6667, 0.3333, 0.56], ["N", 0.8333, 0.6667, 0.56], ["N", 0.8333, 0.1667, 0.56], ["Ga", 0.0, 0.5, 0.5158], ["Ga", 0.1667, 0.8333, 0.5158], ["Ga", 0.0, 0.0, 0.5158], ["Ga", 0.1667, 0.3333, 0.5158], ["Ga", 0.3333, 0.6667, 0.5158], ["Ga", 0.3333, 0.1667, 0.5158], ["Ga", 0.5, 0.5, 0.5158], ["Ga", 0.6667, 0.8333, 0.5158], ["Ga", 0.5, 0.0, 0.5158], ["Ga", 0.6667, 0.3333, 0.5158], ["Ga", 0.8333, 0.6667, 0.5158], ["Ga", 0.8333, 0.1667, 0.5158], ["N", 0.1667, 0.6667, 0.5014], ["N", 0.3333, 1.0, 0.5014], ["N", 0.1667, 0.1667, 0.5014], ["N", 0.3333, 0.5, 0.5014], ["N", 0.5, 0.8333, 0.5014], ["N", 0.5, 0.3333, 0.5014], ["N", 0.6667, 0.6667, 0.5014], ["N", 0.8333, 1.0, 0.5014], ["N", 0.6667, 0.1667, 0.5014], ["N", 0.8333, 0.5, 0.5014], ["N", 0.0, 0.8333, 0.5014], ["N", 1.0, 0.3333, 0.5014], ["Ga", 0.1667, 0.6667, 0.4572], ["Ga", 0.3333, 1.0, 0.4572], ["Ga", 0.1667, 0.1667, 0.4572], ["Ga", 0.3333, 0.5, 0.4572], ["Ga", 0.5, 0.8333, 0.4572], ["Ga", 0.5, 0.3333, 0.4572], ["Ga", 0.6667, 0.6667, 0.4572], ["Ga", 0.8333, 1.0, 0.4572], ["Ga", 0.6667, 0.1667, 0.4572], ["Ga", 0.8333, 0.5, 0.4572], ["Ga", 0.0, 0.8333, 0.4572], ["Ga", 1.0, 0.3333, 0.4572], ["N", 0.0, 0.5, 0.4428], ["N", 0.1667, 0.8333, 0.4428], ["N", 0.0, 0.0, 0.4428], ["N", 0.1667, 0.3333, 0.4428], ["N", 0.3333, 0.6667, 0.4428], ["N", 0.3333, 0.1667, 0.4428], ["N", 0.5, 0.5, 0.4428], ["N", 0.6667, 0.8333, 0.4428], ["N", 0.5, 0.0, 0.4428], ["N", 0.6667, 0.3333, 0.4428], ["N", 0.8333, 0.6667, 0.4428], ["N", 0.8333, 0.1667, 0.4428], ["Ga", 0.0, 0.5, 0.3986], ["Ga", 0.1667, 0.8333, 0.3986], ["Ga", 0.0, 0.0, 0.3986], ["Ga", 0.1667, 0.3333, 0.3986], ["Ga", 0.3333, 0.6667, 0.3986], ["Ga", 0.3333, 0.1667, 0.3986], ["Ga", 0.5, 0.5, 0.3986], ["Ga", 0.6667, 0.8333, 0.3986], ["Ga", 0.5, 0.0, 0.3986], ["Ga", 0.6667, 0.3333, 0.3986], ["Ga", 0.8333, 0.6667, 0.3986], ["Ga", 0.8333, 0.1667, 0.3986], ["N", 0.1667, 0.6667, 0.3842], ["N", 0.3333, 1.0, 0.3842], ["N", 0.1667, 0.1667, 0.3842], ["N", 0.3333, 0.5, 0.3842], ["N", 0.5, 0.8333, 0.3842], ["N", 0.5, 0.3333, 0.3842], ["N", 0.6667, 0.6667, 0.3842], ["N", 0.8333, 1.0, 0.3842], ["N", 0.6667, 0.1667, 0.3842], ["N", 0.8333, 0.5, 0.3842], ["N", 0.0, 0.8333, 0.3842], ["N", 1.0, 0.3333, 0.3842], ["H", 0.3333, 1.0, 0.3612], ["H", 0.1667, 0.1667, 0.3612], ["H", 0.3333, 0.5, 0.3612], ["H", 0.5, 0.8333, 0.3612], ["H", 0.6667, 0.6667, 0.3612], ["H", 0.6667, 0.1667, 0.3612], ["H", 0.8333, 0.5, 0.3612], ["H", 0.0, 0.8333, 0.3612], ["H", 1.0, 0.3333, 0.3612], ["Ga", 0.9982, 0.5018, 0.0018], ["Ga", 0.1625, 0.8311, 0.0003], ["Ga", 0.0008, 0.0022, 0.0037], ["Ga", 0.1675, 0.3329, 0.9989], ["Ga", 0.3308, 0.6652, 0.0006], ["Ga", 0.3341, 0.1685, 0.001], ["Ga", 0.4949, 0.4986, 0.9992], ["Ga", 0.6661, 0.8363, 0.0017], ["Ga", 0.4953, 0.0005, 0.9986], ["Ga", 0.6669, 0.3371, 0.9989], ["Ga", 0.8292, 0.6675, 0.0011], ["Ga", 0.8327, 0.1725, 0.9988], ["N", 0.166, 0.6668, 0.0154], ["N", 0.3297, 0.9982, 0.0141], ["N", 0.1684, 0.1686, 0.0153], ["N", 0.3314, 0.5001, 0.0145], ["N", 0.4973, 0.8346, 0.0138], ["N", 0.5017, 0.3361, 0.0146], ["N", 0.6613, 0.6669, 0.0147], ["N", 0.8328, 0.0062, 0.015], ["N", 0.6636, 0.1684, 0.0135], ["N", 0.8316, 0.5022, 0.0149], ["N", 0.9976, 0.8312, 0.0154], ["N", 0.0007, 0.3343, 0.0137], ["Ga", 0.1668, 0.6668, 0.0589], ["Ga", 0.3331, 0.9996, 0.0583], ["Ga", 0.1677, 0.1678, 0.0589], ["Ga", 0.3332, 0.4998, 0.0583], ["Ga", 0.4993, 0.8337, 0.0583], ["Ga", 0.501, 0.3342, 0.0583], ["Ga", 0.6654, 0.6662, 0.0586], ["Ga", 0.833, 0.0015, 0.0588], ["Ga", 0.6661, 0.1671, 0.0578], ["Ga", 0.8327, 0.5001, 0.0587], ["Ga", 0.9999, 0.8323, 0.0591], ["Ga", 0.0003, 0.3329, 0.0581], ["N", 0.0, 0.5, 0.073], ["N", 0.1667, 0.8333, 0.073], ["N", 0.0, 0.0, 0.073], ["N", 0.1667, 0.3333, 0.073], ["N", 0.3333, 0.6667, 0.073], ["N", 0.3333, 0.1667, 0.073], ["N", 0.5, 0.5, 0.073], ["N", 0.6667, 0.8333, 0.073], ["N", 0.5, 0.0, 0.073], ["N", 0.6667, 0.3333, 0.073], ["N", 0.8333, 0.6667, 0.073], ["N", 0.8333, 0.1667, 0.073], ["Ga", 0.0, 0.5, 0.1172], ["Ga", 0.1667, 0.8333, 0.1172], ["Ga", 0.0, 0.0, 0.1172], ["Ga", 0.1667, 0.3333, 0.1172], ["Ga", 0.3333, 0.6667, 0.1172], ["Ga", 0.3333, 0.1667, 0.1172], ["Ga", 0.5, 0.5, 0.1172], ["Ga", 0.6667, 0.8333, 0.1172], ["Ga", 0.5, 0.0, 0.1172], ["Ga", 0.6667, 0.3333, 0.1172], ["Ga", 0.8333, 0.6667, 0.1172], ["Ga", 0.8333, 0.1667, 0.1172], ["N", 0.1667, 0.6667, 0.1316], ["N", 0.3333, 1.0, 0.1316], ["N", 0.1667, 0.1667, 0.1316], ["N", 0.3333, 0.5, 0.1316], ["N", 0.5, 0.8333, 0.1316], ["N", 0.5, 0.3333, 0.1316], ["N", 0.6667, 0.6667, 0.1316], ["N", 0.8333, 1.0, 0.1316], ["N", 0.6667, 0.1667, 0.1316], ["N", 0.8333, 0.5, 0.1316], ["N", 0.0, 0.8333, 0.1316], ["N", 1.0, 0.3333, 0.1316], ["Ga", 0.1667, 0.6667, 0.1758], ["Ga", 0.3333, 1.0, 0.1758], ["Ga", 0.1667, 0.1667, 0.1758], ["Ga", 0.3333, 0.5, 0.1758], ["Ga", 0.5, 0.8333, 0.1758], ["Ga", 0.5, 0.3333, 0.1758], ["Ga", 0.6667, 0.6667, 0.1758], ["Ga", 0.8333, 1.0, 0.1758], ["Ga", 0.6667, 0.1667, 0.1758], ["Ga", 0.8333, 0.5, 0.1758], ["Ga", 0.0, 0.8333, 0.1758], ["Ga", 1.0, 0.3333, 0.1758], ["N", 0.0, 0.5, 0.1902], ["N", 0.1667, 0.8333, 0.1902], ["N", 0.0, 0.0, 0.1902], ["N", 0.1667, 0.3333, 0.1902], ["N", 0.3333, 0.6667, 0.1902], ["N", 0.3333, 0.1667, 0.1902], ["N", 0.5, 0.5, 0.1902], ["N", 0.6667, 0.8333, 0.1902], ["N", 0.5, 0.0, 0.1902], ["N", 0.6667, 0.3333, 0.1902], ["N", 0.8333, 0.6667, 0.1902], ["N", 0.8333, 0.1667, 0.1902], ["Ga", 0.0, 0.5, 0.2344], ["Ga", 0.1667, 0.8333, 0.2344], ["Ga", 0.0, 0.0, 0.2344], ["Ga", 0.1667, 0.3333, 0.2344], ["Ga", 0.3333, 0.6667, 0.2344], ["Ga", 0.3333, 0.1667, 0.2344], ["Ga", 0.5, 0.5, 0.2344], ["Ga", 0.6667, 0.8333, 0.2344], ["Ga", 0.5, 0.0, 0.2344], ["Ga", 0.6667, 0.3333, 0.2344], ["Ga", 0.8333, 0.6667, 0.2344], ["Ga", 0.8333, 0.1667, 0.2344], ["N", 0.1667, 0.6667, 0.2488], ["N", 0.3333, 1.0, 0.2488], ["N", 0.1667, 0.1667, 0.2488], ["N", 0.3333, 0.5, 0.2488], ["N", 0.5, 0.8333, 0.2488], ["N", 0.5, 0.3333, 0.2488], ["N", 0.6667, 0.6667, 0.2488], ["N", 0.8333, 1.0, 0.2488], ["N", 0.6667, 0.1667, 0.2488], ["N", 0.8333, 0.5, 0.2488], ["N", 0.0, 0.8333, 0.2488], ["N", 1.0, 0.3333, 0.2488], ["H", 0.3333, 1.0, 0.2718], ["H", 0.1667, 0.1667, 0.2718], ["H", 0.3333, 0.5, 0.2718], ["H", 0.5, 0.8333, 0.2718], ["H", 0.6667, 0.6667, 0.2718], ["H", 0.6667, 0.1667, 0.2718], ["H", 0.8333, 0.5, 0.2718], ["H", 0.0, 0.8333, 0.2718], ["H", 1.0, 0.3333, 0.2718], ["O", 0.1701, 0.7325, 0.7292], ["Zr", 0.6535, 0.1264, 0.8655], ["Zr", 0.6045, 0.5262, 0.8134], ["O", 0.7963, 0.6747, 0.9599], ["Zr", 0.0203, 0.6506, 0.8169], ["O", 0.6284, 0.156, 0.7833], ["O", 0.949, 0.0077, 0.7995], ["O", 0.3982, 0.7223, 0.8526], ["O", 0.7503, 0.7209, 0.7903], ["Zr", 0.6728, 0.0148, 0.9334], ["O", 0.6169, 0.1523, 0.9113], ["O", 0.9888, 0.9762, 0.9632], ["O", 0.3653, 0.6663, 0.6741], ["O", 0.0725, 0.7691, 0.8601], ["O", 0.6958, 0.3734, 0.9572], ["Zr", 0.499, 0.6677, 0.7015], ["O", 0.3995, 0.5263, 0.9003], ["Zr", 0.6971, 0.5191, 0.7], ["O", 0.5959, 0.8556, 0.7236], ["O", 0.3435, 0.1849, 0.6759], ["O", 0.5515, 0.1049, 0.7334], ["Ta", 0.6231, 0.9872, 0.7545], ["O", 0.1219, 0.2632, 0.8955], ["Ta", 0.1673, 0.6594, 0.9377], ["O", 0.026, 0.5249, 0.6756], ["O", 0.8211, 0.6035, 0.8355], ["O", 0.9796, 0.851, 0.9101], ["O", 0.3052, 0.6504, 0.9587], ["O", 0.2048, 0.3322, 0.6734], ["Ta", 0.855, 0.741, 0.7553], ["O", 0.9732, 0.9913, 0.6744], ["Zr", 0.0515, 0.0522, 0.887], ["O", 0.4766, 0.9987, 0.6714], ["O", 0.5961, 0.3914, 0.7803], ["O", 0.459, 0.3836, 0.8397], ["O", 0.1534, 0.7981, 0.959], ["Ta", 0.2757, 0.2628, 0.8229], ["O", 0.1335, 0.5847, 0.8466], ["O", 0.5413, 0.5178, 0.6752], ["O", 0.6783, 0.6468, 0.7294], ["O", 0.6933, 0.6882, 0.906], ["Zr", 0.6442, 0.4995, 0.9316], ["Ta", 0.0411, 0.674, 0.6967], ["O", 0.2526, 0.769, 0.9027], ["Zr", 0.8161, 0.9805, 0.6971], ["O", 0.855, 0.2586, 0.8907], ["Ta", 0.2445, 0.8175, 0.7679], ["Zr", 0.2906, 0.5784, 0.8151], ["O", 0.8023, 0.1223, 0.674], ["O", 0.2233, 0.4052, 0.8408], ["O", 0.9967, 0.5092, 0.96], ["O", 0.4518, 0.5668, 0.8002], ["Zr", 0.299, 0.3246, 0.9254], ["O", 0.3635, 0.1777, 0.8001], ["Zr", 0.0594, 0.3854, 0.8706], ["Ta", 0.2732, 0.8124, 0.8597], ["O", 0.6366, 0.6934, 0.8485], ["Zr", 0.8648, 0.7041, 0.8748], ["O", 0.9188, 0.9117, 0.7388], ["Ta", 0.4833, 0.2001, 0.7677], ["Ta", 0.8124, 0.2954, 0.8041], ["O", 0.4848, 0.4802, 0.9577], ["Zr", 0.8525, 0.3706, 0.9269], ["O", 0.1391, 0.1894, 0.7291], ["O", 0.3711, 0.4792, 0.7223], ["O", 0.6709, 0.8069, 0.6728], ["O", 0.4898, 0.3192, 0.9122], ["O", 0.6746, 0.2641, 0.8371], ["O", 0.562, 0.8536, 0.9027], ["O", 0.0606, 0.4975, 0.9083], ["O", 0.8796, 0.4771, 0.794], ["O", 0.7148, 0.0053, 0.8477], ["Zr", 0.7771, 0.8946, 0.8224], ["O", 0.1854, 0.3212, 0.9584], ["O", 0.8128, 0.0794, 0.7377], ["O", 0.9307, 0.3047, 0.8357], ["O", 0.1613, 0.1201, 0.8483], ["O", 0.8504, 0.0003, 0.9137], ["O", 0.2483, 0.8331, 0.8164], ["O", 0.919, 0.2539, 0.7781], ["O", 0.8857, 0.6108, 0.7277], ["Zr", 0.0023, 0.1383, 0.7657], ["O", 0.0226, 0.763, 0.7784], ["O", 0.4224, 0.8431, 0.7653], ["O", 0.4978, 0.0033, 0.9566], ["O", 0.6584, 0.3333, 0.6764], ["O", 0.3079, 0.005, 0.7595], ["O", 0.1429, 0.8266, 0.6728], ["O", 0.4527, 0.2738, 0.7286], ["O", 0.8547, 0.6464, 0.6733], ["O", 0.9017, 0.8939, 0.8587], ["O", 0.6723, 0.9318, 0.789], ["Ta", 0.5248, 0.6931, 0.882], ["O", 0.1696, 0.6172, 0.7869], ["O", 0.6882, 0.8662, 0.96], ["Zr", 0.499, 0.1527, 0.6943], ["Zr", 0.4171, 0.1156, 0.9249], ["O", 0.8172, 0.1918, 0.9568], ["O", 0.357, 0.1759, 0.9602], ["O", 0.1822, 0.2753, 0.7887], ["Ta", 0.2902, 0.3005, 0.7058], ["Ta", 0.8498, 0.8546, 0.9382], ["O", 0.4215, 0.9935, 0.8681], ["O", 0.2346, 0.1076, 0.9088], ["O", 0.8107, 0.5172, 0.9048]]}, "definitions": "The barrier for holes is the channel's valence edge less the insulator's, and that for electrons is the insulator's conduction edge less the channel's. By our own rule, the glass's valence edge passes over one filled level for every 20 anions, which in oxides usually puts it 0.2 to 0.7 eV under the highest, and with nitrogen can put it further. Its conduction edge passes over up to as many empty levels that are spread over fewer than ten atoms.", "run_times": ["r²SCAN and HSE06 on the channel's crystal (4 atoms): 11 s on 16 vCPUs (Intel Xeon).", "melt, quench and vibrations of the glass with PET-MAD, 6 runs (96 atoms): 2,016 to 2,925 s each on 4 vCPUs (AMD EPYC).", "r²SCAN relaxation of the glass in the DFT code, 6 runs (96 atoms): 234 to 653 s each on 16 vCPUs (AMD EPYC, Intel Xeon).", "levels of the glass in the DFT code, once with HSE06 and twice with dielectric-dependent PBE0, 6 runs (96 atoms): 194 to 673 s each on 16 vCPUs (AMD EPYC, Intel Xeon).", "melt and quench of the insulator on the channel with PET-MAD, 10 runs (273 atoms): 609 to 1,527 s each on 16 vCPUs (AMD EPYC, Intel Xeon).", "r²SCAN relaxation of the stack in the DFT code, 10 runs (363 atoms): 343 to 1,102 s each on 16 vCPUs (AMD EPYC, Intel Xeon)."]}